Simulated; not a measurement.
{"material": "amorphous Ge₅₀In₂₀Te₃₀", "nominal_atomic_percent": {"Ge": 50.0, "In": 20.0, "Te": 30.0}, "how_its_cells_were_made": "A learned potential (a NEP) cooled 6 melts of about 100 atoms (starting temperature 1200 K) at 0.7 K/ps, under 0.3 GPa, and another, PET-MAD, annealed them. VASP, in r²SCAN+rVV10 without spin, then relaxed each glass's atoms and volume at 0 K. The melts were cooled under a load, which was chosen to bring six trial glasses near their measured densities. So fast a quench leaves more disorder than a real glass has, and the composition may really crystallise or unmix.", "cell": "Number 1 of 6. One cell's values scatter about the glass's.", "atoms_in_the_cell": {"Ge": 50, "In": 20, "Te": 30}, "structure": {"method": "A learned potential's quench, last relaxed in r²SCAN+rVV10 by our DFT code.", "cubic_cell_side_angstrom": 14.131, "positions_angstrom": {"Ge": [[10.37, 13.26, 4.01], [3.28, 1.54, 1.2], [8.68, 12.95, 10.56], [0.46, 9.85, 6.2], [12.53, 13.59, 11.29], [11.22, 10.98, 4.14], [4.23, 3.21, 10.95], [7.72, 8.91, 10.17], [1.35, 8.72, 4.16], [11.81, 1.01, 4.87], [10.52, 6.92, 1.26], [10.13, 2.87, 5.26], [6.96, 10.92, 3.74], [10.23, 13.31, 1.51], [8.67, 9.79, 8.01], [13.05, 9.4, 11.17], [4.34, 5.08, 2.96], [9.9, 7.63, 4.8], [10.13, 10.15, 13.47], [13.25, 13.2, 13.57], [11.7, 12.16, 7.89], [8.02, 13.62, 6.77], [7.96, 13.15, 4.42], [10.29, 0.55, 11.19], [2.34, 11.51, 6.3], [9.78, 2.27, 12.93], [12.14, 10.33, 6.34], [12.77, 11.5, 9.97], [11.8, 7.09, 3.33], [12.9, 10.75, 2.42], [13.3, 1.13, 0.82], [8.6, 10.77, 11.67], [11.61, 4.78, 6.22], [9.16, 9.69, 3.56], [0.93, 9.43, 12.66], [12.14, 6.44, 13.61], [13.66, 8.46, 2.48], [0.09, 7.72, 0.19], [1.13, 8.93, 8.36], [10.89, 1.41, 0.79], [11.36, 6.59, 8.47], [10.6, 8.5, 7.02], [13.54, 7.61, 9.56], [9.1, 8.93, 1.18], [11.69, 11.62, 0.46], [4.52, 11.12, 7.97], [8.6, 1.88, 6.99], [7.25, 1.69, 13.23], [9.27, 12.18, 8.28], [11.27, 8.33, 12.35]], "In": [[3.81, 1.45, 5.42], [8.07, 5.7, 4.35], [6.51, 11.33, 13.11], [5.11, 7.39, 6.2], [6.67, 8.03, 0.54], [6.35, 0.19, 10.4], [12.59, 0.49, 7.4], [2.67, 0.06, 9.07], [2.02, 5.73, 8.11], [0.01, 0.75, 3.39], [0.49, 4.39, 1.48], [6.58, 3.56, 7.71], [3.63, 9.15, 12.19], [3.93, 4.97, 13.01], [11.68, 4.1, 12.37], [0.95, 12.3, 2.53], [13.86, 6.62, 6.21], [12.89, 3.99, 9.78], [9.55, 2.73, 2.62], [7.13, 1.22, 3.15]], "Te": [[3.65, 3.19, 8.25], [12.53, 4.58, 3.38], [4.65, 10.08, 0.63], [1.96, 2.88, 3.32], [6.56, 10.01, 6.28], [7.38, 6.24, 7.58], [10.36, 2.11, 8.95], [9.64, 7.07, 10.68], [14.05, 1.12, 9.95], [4.53, 14.03, 2.97], [1.26, 11.43, 9.52], [7.68, 13.41, 0.72], [1.36, 13.94, 6.16], [3.91, 0.76, 11.86], [6.89, 3.14, 10.69], [2.46, 6.4, 4.87], [5.97, 3.63, 4.74], [8.63, 5.14, 1.38], [0.16, 2.89, 13.24], [1.43, 11.94, 13.65], [3.67, 8.23, 8.68], [0.93, 5.85, 10.86], [13.88, 3.57, 7.08], [5.43, 3.32, 0.78], [5.5, 13.82, 7.58], [5.84, 7.36, 3.26], [2.36, 6.42, 0.86], [5.66, 7.06, 12.09], [3.05, 10.7, 3.73], [4.62, 11.53, 10.95]]}}, "density": {"method": "The volume that VASP's r²SCAN+rVV10 gave after the learned potential's quench.", "known_error": "It was about 4% under the measured density in 32 chalcogenide glasses and films.", "g_per_cm3": 5.74}, "thermal_conductivity": {"method": "Calculated by the harmonic theory of Allen and Feldman, in r²SCAN+rVV10 without spin, by our plane-wave PAW DFT code. That relaxed the cell's atoms again at its volume, to 0.003 eV/Å, and found its force constants by perturbation theory, at 300 eV and Γ. They were interpolated to 4×4×4 wavevectors. The long-ranged forces of the Born charges are left out in this cell, where the filled and empty levels at that k-point, which may be a defect's, lie within 0.5 eV, and the levels there are smeared by 0.05 eV. A mode's diffusivity sums its couplings to the others by the heat flux, and we gave that sum's delta function a Gaussian's standard deviation of 0.37 meV, which is four spacings of the lower half of the modes. The modes have Bose–Einstein statistics, and the structure is frozen at every temperature. Anharmonicity, the long free paths of sound waves, any electrons' heat and a film's interfaces are left out.", "known_error": "It usually reads low, and it failed its check on changes. For about 35 chalcogenide glasses and films at room temperature, it gave a median of about 0.75 of the measured value, and 0.6 to 1.15 for eight in ten. Most bulk selenides read about 0.7, as did Ge₂Sb₂Te₅, the best-measured film, while one laboratory's films and two Te-rich glasses mostly read high. It followed the changes among bulk Ge–Ga–Se glasses, but among like tellurides it did worse than assuming none. Other temperatures are unchecked, and many such glasses soften or crystallise below 600 K.", "at_300_k_w_per_m_k": 0.204, "along_x_y_and_z_at_300_k_w_per_m_k": [0.183, 0.192, 0.237], "by_temperature_w_per_m_k": {"100 K": 0.183, "150 K": 0.195, "200 K": 0.2, "250 K": 0.203, "300 K": 0.204, "400 K": 0.205, "500 K": 0.206, "600 K": 0.206}}, "run_times": ["r²SCAN+rVV10 relaxation, perturbation theory and Allen–Feldman sums in our DFT code (100 atoms): 929 s on 16 vCPUs (AMD EPYC)."]}